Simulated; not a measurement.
{"formula": "Na2Ta4O11", "space_group": "R-3c", "property": "relaxed structure and ground state", "method": {"name": "rVV10", "program": "VASP 6.6.1", "in_general": "The crystal is relaxed with density functional theory in VASP, a plane-wave PAW code, using rVV10, a nonlocal van der Waals functional, with spin. DFT starts from a learned potential's guess (PET-MAD or PET-OMat) where that lies near the starting structure, and from the starting structure too where the guess goes far. A few collinear magnetic orders are tried wherever a moment survives, and the relaxation keeps the starting symmetry unless such an order lowers it. All this is at 0 K, for perfectly ordered crystals, without zero-point energy, spin–orbit coupling or a Hubbard U. VASP gives the energies, forces and stresses, and our own optimiser moves the atoms and the cell, with the stress corrected for the finite cutoff."}, "structure": {"cell": {"a": 6.293, "c": 37.075}, "sites": [["Na", "12c", 0, 0, 0.1655], ["Ta", "6b", 0, 0, 0], ["Ta", "18e", 0.3619, 0, 0.25], ["O", "12c", 0, 0, 0.0939], ["O", "18e", 0.753, 0, 0.25], ["O", "36f", 0.0313, 0.2783, 0.5305]], "relaxed_in": "rVV10", "starting_structure": "a measured one from the Crystallography Open Database", "before_relaxation": {"space_group": "R-3c", "cell": {"a": 6.198, "c": 36.56}, "sites": [["Na", "12c", 0, 0, 0.1676], ["Ta", "6b", 0, 0, 0], ["Ta", "18e", 0.3661, 0, 0.25], ["O", "12c", 0, 0, 0.0939], ["O", "18e", 0.75, 0, 0.25], ["O", "36f", 0.0327, 0.2723, 0.5309]]}}, "values": {"volume_Å3_per_atom": 12.46, "density_g_per_cm3": 7.41, "formation_energy_eV_per_atom": -2.926, "band_gap_eV": 3.47, "least_direct_gap_eV": 3.56, "magnetic_order": "none"}, "measured": ["Measured at 293 K: a = 6.198 Å and c = 36.560 Å (Revue de Chimie Minerale 22, 817, 1985; COD 1518102). The relaxed volume is 4.5% larger. In the measured cell, the relaxed fractional coordinates put every atom within 0.08 Å of its measured place."], "notes_on_the_results": {"notes": ["Relaxed Na₂Ta₄O₁₁: space group R-3c, 34 atoms in the primitive cell, 12.46 Å³ per atom, 7.41 g/cm³", "Neighbours: Na has 7 O (3 at 2.48, 1 at 2.66 and 3 at 2.75 Å). Ta1 has 6 O at 2.01 Å [TaO₆ octahedron]. Ta2 has 7 O (6 at 1.99 to 2.05 and 1 at 2.46 Å) [TaO₇ pentagonal bipyramid]. O1 has 3 Ta at 2.05 Å and 1 Na at 2.66 Å. O2 has 3 Ta (2 at 2.02 and 1 at 2.46 Å, the nearest two 156° apart). O3 has 2 Ta at 1.99 and 2.01 Å (134° apart) and 2 Na at 2.48 and 2.75 Å. The shortest Ta–Ta distance is 3.49 Å, Na–Ta 3.63 Å and Na–Na 3.63 Å.", "Formation energy: −2.926 eV per atom, from bcc Na (space group Im-3m), bcc Ta (space group Im-3m) and O₂ molecules.", "Magnetism: no moments survive from a start with parallel spins.", "Band gap (rVV10): 3.47 eV, indirect, from Γ to a point near k = (0, 0.41, 0.4). The least direct gap is 3.56 eV, at the zone-boundary point k = (0, 0.5, 1). Here k is in the reciprocal axes of the conventional cell."]}, "run_times": {"this_calculation": ["The learned potential PET-MAD, first guess at the structure, which DFT may not use (34 atoms): 15 s on 4 vCPUs (AMD EPYC).", "VASP, rVV10 single point, 2 runs (34 atoms): 2.6 min (50 k-points) and 11 min (16 k-points, spin-polarised, light settings) on 32 vCPUs (AMD EPYC).", "The learned potential PET-OMat, finite-difference Hessian to precondition DFT's relaxation (34 atoms): 12 s on 4 vCPUs (Intel Xeon).", "VASP, rVV10 relaxation (34 atoms, 16 k-points, 3 steps): 3.8 min on 32 vCPUs (AMD EPYC).", "VASP, rVV10 single point with band energies (34 atoms, 32 k-points, bands at 72 k-points): 8.6 min on 32 vCPUs (AMD EPYC).", "Together these used 14 vCPU-hours."]}}